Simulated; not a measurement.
{"formula": "Sr2NpSe4", "space_group": "Pbam", "property": "Bader charges", "method": {"name": "r²SCAN+rVV10, with Bader's analysis of the density", "program": "our DFT code", "known_error": "In our tests on over 100 crystals, our DFT code's and VASP's mean charges of an element differed by 0.01 e in the median, and by about 0.3 e at most, in perchlorates, where our DFT code's match a calculation with all the electrons."}, "notes": ["Sites are numbered by element in the order of the structure's list, and are given only where an element's atoms differ by 0.05 e or more.", "A Bader charge is not an oxidation state: in a salt it's usually smaller, and in an alloy it also counts how the atoms share the space.", "Our own script averages the atoms' charges, and gives any maximum of the density on a bond between two like atoms of a non-metal or metalloid to those atoms.", "The values leave out spin–orbit coupling.", "The remaining notes are on the crystal's structure and ground state.", "A partly filled 5f shell has several states in r²SCAN, and a calculation can end in one that is up to 0.1 eV per atom above the lowest, with another gap and another ranking of the magnetic orders.", "The ground state's moments on neptunium are the spins alone, without the orbital moments that spin–orbit coupling brings. The real moments on neptunium, and their order, may be quite different, or they may vanish.", "r²SCAN puts the filled 5f levels of neptunium too high and the empty ones too low, so the real gap may be much wider than r²SCAN's.", "r²SCAN+rVV10 can choose the wrong magnetic order, or give one to a crystal that really has none."], "values": {"mean_charges_e": {"Sr": 1.52, "Np": 1.93, "Se": -1.24}, "charges_of_unlike_sites_e": {"Se1": -1.21, "Se2": -1.27}, "mean_basin_volumes_Å3": {"Sr": 19.8, "Np": 20.6, "Se": 37.0}}, "structure": {"cell": {"a": 7.67, "b": 12.478, "c": 4.361}, "sites": [["Sr", "4g", 0.0882, 0.3168, 0], ["Np", "2b", 0, 0, 0.5], ["Se", "4g", 0.233, 0.0493, 0], ["Se", "4h", 0.1312, 0.7933, 0.5]], "relaxed_in": "r²SCAN+rVV10", "starting_structure": "a calculated one from the Alexandria database"}, "ground_state": {"method": "r²SCAN+rVV10", "program": "our DFT code", "energy_above_hull_meV_per_atom": 20, "magnetic_order": "antiferromagnetic"}, "run_times": {"this_property": ["Our DFT code, r²SCAN+rVV10 single point with Bader charges (14 atoms, 135 k-points, spin-polarised): 2.5 min on 16 vCPUs (Intel Xeon)."]}}